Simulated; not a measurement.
{"formula": "RaPb4Se5", "space_group": "Immm", "property": "relaxed structure and formation energy", "method": {"name": "r²SCAN+rVV10", "program": "dft", "known_error": "On compounds with a large volume per atom in our tests, it missed measured formation enthalpies by 0.06 eV per atom and volumes by 1.7% on average."}, "notes": ["A learned potential took the relaxation's first steps, and DFT finished it. No distortion of lower symmetry was looked for, except any that an order of spins or orbitals brings, so the crystal may be unstable against one.", "The values with spin–orbit coupling rest on a further run, with no atom moved. All the others leave it out. In our tests on four compounds of Pb, formation energies lay 0.12 eV per atom below measured enthalpies on average without the coupling, and 0.03 below with it.", "The hull is built from a list of measured and predicted phases of these elements, in the same method. Most of those were relaxed by a learned potential and then loosely by DFT, which in a few left the potential's cell as it was.", "Without spin–orbit coupling, which lowers free atoms of Tl, Pb, Bi and Po, the cohesive energy is too high.", "A label such as Pb1 counts that element's sites, in the structure's order.", "The formation energy is relative to bcc Ra, fcc Pb and trigonal Se.", "Our list of phases has no other structure of this formula, so none was compared.", "Nearly all the compounds of Ra from which the hull is built are copies of like elements' compounds, so a missing competing phase is likelier than usual.", "Radium has no stable isotope, so this crystal is radioactive.", "Without spin–orbit coupling, the gap in r²SCAN+rVV10 of a compound of Pb, Bi or Po can be far wider than the real one, as it is in PbTe and Bi₂Te₃.", "With spin–orbit coupling a gap in r²SCAN+rVV10 is usually too narrow, so it needn't be nearer the real one than the gap without."], "structure": {"cell": {"a": 4.417, "b": 6.303, "c": 22.273}, "sites": [["Ra", "2a", 0, 0, 0], ["Pb", "4i", 0, 0, 0.2035], ["Pb", "4i", 0, 0, 0.3971], ["Se", "2d", 0.5, 0, 0.5], ["Se", "4j", 0.5, 0, 0.1106], ["Se", "4j", 0.5, 0, 0.3031]], "relaxed_in": "r²SCAN+rVV10", "before_relaxation": {"source": "a guess, made by putting other elements into another crystal's structure, with its cell estimated from like compounds, by learned potentials and a fit to DFT's volumes", "space_group": "Immm", "cell": {"a": 4.456, "b": 6.352, "c": 22.408}, "sites": [["Ra", "2a", 0, 0, 0], ["Pb", "4i", 0, 0, 0.204], ["Pb", "4i", 0, 0, 0.3968], ["Se", "2d", 0.5, 0, 0.5], ["Se", "4j", 0.5, 0, 0.1134], ["Se", "4j", 0.5, 0, 0.3041]]}}, "values": {"formation_energy_eV_per_atom": -0.958, "energy_above_hull_meV_per_atom": 28, "cohesive_energy_eV_per_atom": 3.72, "band_gap_eV": 1.27, "gap_is_direct": false, "least_direct_gap_eV": 1.33, "density_g_per_cm3": 7.76, "volume_Å3_per_atom": 31.0, "magnetic_order": "none", "formation_energy_with_spin_orbit_eV_per_atom": -0.871, "band_gap_with_spin_orbit_eV": 0.61, "least_direct_gap_with_spin_orbit_eV": 0.65, "dimensions_of_bonding": 3, "is_polar": false, "nearest_neighbours_Å": {"Pb–Se": 3.03, "Ra–Se": 3.15}, "neighbours": {"Ra": "6 Se (2 at 3.15 and 4 at 3.31 Å) [RaSe₆ octahedron, angles 84 to 96°]", "Pb1": "6 Se (2 at 3.03, 2 at 3.13 and 2 at 3.16 Å) [PbSe₆ octahedron]", "Pb2": "6 Se (2 at 3.04, 2 at 3.16 and 2 at 3.18 Å) [PbSe₆ octahedron]", "Se1": "2 Ra at 3.15 Å and 4 Pb at 3.18 Å", "Se2": "4 Pb (2 at 3.03 and 2 at 3.16 Å) and 2 Ra at 3.31 Å", "Se3": "6 Pb (2 at 3.04, 2 at 3.13 and 2 at 3.16 Å)"}, "lowest_mixture_of_other_formulas": [{"formula": "PbSe", "space_group": "Fm-3m", "share_of_atoms": 0.8, "formation_energy_eV_per_atom": -0.669, "structure_is_from": "the Materials Project"}, {"formula": "RaSe", "space_group": "Fm-3m", "share_of_atoms": 0.2, "formation_energy_eV_per_atom": -2.251, "structure_is_by_analogy": true}], "energy_above_that_mixture_meV_per_atom": 28}, "notes_on_the_results": {"notes": ["Through its 6 Se, Ra shares edges with 2 Ra and 10 Pb, and corners with 2 Ra (Ra–Se–Ra 180°) and 4 Pb. Through its 6 Se, Pb1 shares edges with 1 Ra and 11 Pb, and corners with 2 Ra and 4 Pb (Pb–Se–Pb 175 to 178°). Through its 6 Se, Pb2 shares edges with 4 Ra and 8 Pb, and corners with 6 Pb (Pb–Se–Pb 174 to 180°).", "The relaxed crystal is itself among the listed phases, one built by analogy with a form of BaPb₄Se₅.", "No moments survive from a start with parallel spins.", "The band gap is indirect, from the zone-boundary point k = (0.5, 0.5, 0.5) to a point near k = (0, 0.44, 0.99). The least direct gap lies at a point near k = (0, 0.47, 0). Here k is in the reciprocal axes of the conventional cell."]}, "run_times": {"relaxation_and_ground_state": ["The learned potential PET-MAD, first guess at the structure, which DFT may not use (10 atoms): 8 s on 4 vCPUs (AMD EPYC).", "r²SCAN+rVV10 single point, 2 runs (10 atoms, 25 k-points): 43 s and 93 s (spin-polarised) on 4 vCPUs (Intel Xeon).", "r²SCAN+rVV10 relaxation (10 atoms, 25 k-points, 7 steps): 2.5 min on 4 vCPUs (Intel Xeon).", "r²SCAN+rVV10 relaxation (10 atoms, 120 k-points, 3 steps): 37 s on 16 vCPUs (Intel Xeon).", "r²SCAN+rVV10 single point with band energies (10 atoms, 25 k-points, bands at 52 k-points): 23 s on 16 vCPUs (Intel Xeon).", "r²SCAN+rVV10 single point with band energies, 3 runs (10 atoms, 25 k-points): from 49 s (bands at 20 k-points) to 62 s (bands at 34 k-points) on 4 vCPUs (Intel Xeon), summing to 2.7 min.", "r²SCAN+rVV10+SOC single point with band energies, 2 runs (10 atoms, 25 k-points): 75 s (bands at 12 k-points) and 8.2 min (with a search for the band edges over many further k-points) on 16 vCPUs (Intel Xeon).", "Together these used 3.3 vCPU-hours."]}}